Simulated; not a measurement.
{"formula": "ScCrI6", "space_group": "P-31m", "property": "magnetocrystalline anisotropy and orbital moments", "method": {"name": "r²SCAN with spin–orbit coupling, in the projected form, by second variation", "program": "dft", "known_error": "On insulators with first-row d³ or high-spin d⁵ ions in our tests, it missed the measured anisotropy by up to 0.35 meV per magnetic atom. On eight of those in the DFT code, second variation missed by up to 0.13 meV, which was half of that crystal's measured value, and gave the wrong sign for one with a tiny anisotropy. r²SCAN has no unique form for spins that can tilt. On 60 random magnets with small cells, in the DFT code but with older PAW data and coarser k-meshes, the spin–orbit part in its multicollinear form, which we trust less, differed from the projected form's by a median of 21%, and had the other sign for 6. In the projected form, second variation came within 10% of self-consistent runs for 56 of the 58 of those that had both."}, "notes": ["In the calculated order, spins are opposed in all of the Cr–Cr pairs at 6.80 Å and in none at 7.12 Å. The real crystal's pattern can be another.", "The anisotropy is for 0 K, and includes the dipolar energy. We haven't tested the orbital moments against measurements.", "The remaining notes are on the crystal's structure and ground state.", "In our tests on five chlorides and bromides, the gap in r²SCAN with a U was up to 1.5 eV too narrow.", "With spin–orbit coupling a gap in r²SCAN+U+rVV10 is usually too narrow, so it needn't be nearer the real one than the gap without.", "r²SCAN+U+rVV10 can choose the wrong magnetic order, or give one to a crystal that really has none."], "structure": {"cell": {"a": 7.124, "c": 6.798}, "sites": [["Sc", "1a", 0, 0, 0], ["Cr", "1b", 0, 0, 0.5], ["I", "6k", 0.3145, 0, 0.2625]], "relaxed_in": "r²SCAN+U+rVV10 (U = 1 eV on Cr)", "starting_structure": "a calculated one from the Alexandria database"}, "values": {"anisotropy_constant_MJ_per_m3": 0.097, "anisotropy_energy_meV_per_magnetic_atom": 0.18, "easy_axis": "c", "direction_is_clear_of_the_known_error": false, "orbital_moments_μB": {"spins along c": {"Cr": 0.066, "I": 0.01}, "spins along [210]": {"Cr": 0.058, "I": 0.012}}}, "ground_state": {"method": "r²SCAN+U+rVV10", "program": "dft", "energy_above_hull_meV_per_atom": 40, "magnetic_order": "antiferromagnetic"}, "notes_on_the_results": {"notes": ["Spin–orbit coupling is added to the collinear state by second variation. In r²SCAN the spin moments within atomic spheres are Cr ±3.05, I ±0.04 μB. This calculation leaves out the U, so its moments and gap differ from the ground state's. Without spin–orbit coupling, and on a rough k-mesh, the gap is about 1.3 eV.", "The easiest direction comes out as c. Spins along [210] cost 0.181 meV per magnetic atom more, and along b, the hardest, 0.182. The barrier between the first two is K = 0.097 MJ/m³. In our tests on insulators semilocal functionals have missed by as much as this K, so which direction is easiest is in some doubt.", "In meV per magnetic atom, the energy along [210] less that along c is made of +0.193 from spin–orbit coupling in second variation and −0.012 from the dipolar fields between the atoms (without a sample's shape). Half the change in each element's spin–orbit energy is Sc +0.001, Cr −0.077, I +0.290. That splits what two elements cause together equally between them, and would add up to the first part if second order were exact.", "Orbital moments are means over a site's atoms, projected on orthogonalised (Löwdin) atomic orbitals, in second variation, and positive where parallel to the atom's spin.", "The dipolar part is summed over the spin density of the run without spin–orbit coupling. It leaves out each atom's field on itself, taking an atom to be all the points that lie nearest to it.", "In its projected form, r²SCAN sees the spin density only along the direction that is being tested, so a tilt of the spins away from that direction has no exchange field.", "The finest k-mesh has 192 points, with a smearing of 0.05 eV. The directions are compared by their free energies at that smearing. The PAW data and the cutoff, of 528 eV, are the defaults of the DFT code.", "The remaining notes are on the crystal's structure and ground state.", "The crystal's relaxation began in space group C2/m with 8 atoms in the primitive cell, and ended within 0.03 Å of the higher symmetry of space group P-31m."]}, "run_times": {"this_property": ["r²SCAN single point (16 atoms, 24 k-points, spin-polarised): 28 s on 8 vCPUs (Intel Xeon).", "NumPy and SciPy, dipolar sum over the spin density: 14 s on 8 vCPUs (Intel Xeon).", "r²SCAN single point with force-theorem magnetic anisotropy, continued from the converged state, 2 runs (16 atoms, 24 k-points, spin-polarised): 69 s and 3.3 min (192-point k-mesh for the non-self-consistent bands) on 8 vCPUs (Intel Xeon).", "Together these used 41 vCPU-minutes."]}}